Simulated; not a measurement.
{"formula": "Ag3SCl", "space_group": "P2_1", "property": "effective masses", "method": {"name": "r²SCAN without spin–orbit coupling or phonons, as the bare bands' conductivity masses, averaged over each edge's carriers at 300 K", "program": "The DFT code and BoltzTraP2 26.3.1"}, "notes": ["A carrier's mass is the harmonic mean over directions.", "The distance to the next band is the least at one k-point, among the states within 0.1 eV of the edge.", "Spin–orbit coupling splits a degenerate valence top, and can make the holes' density-of-states mass lighter.", "Coordinates of k are in the reciprocal axes of the conventional cell.", "The remaining notes are on the crystal's structure and ground state.", "r²SCAN puts Cu's and Ag's filled d levels too high, so such a compound's gap is typically 0.6 to 1.1 eV too narrow, and can close."], "caution": "Some of these results are doubtful; see the notes after them.", "values": {"electron_mass_mₑ": 0.28, "electron_masses_by_direction_mₑ": {"along b": 0.22, "at 9° from the normal to the ab plane": 0.24, "at 9° from a": 0.47}, "electron_density_of_states_mass_mₑ": 0.29, "effective_density_of_conduction_states_at_300_K_per_cm3": 3.9e+18, "conduction_bottom_at": "Γ", "distance_to_the_next_conduction_band_eV": 1.07, "hole_mass_mₑ": 1.2, "hole_masses_by_direction_mₑ": {"along a": 0.68, "along b": 1.3, "along c": 2.6}, "hole_density_of_states_mass_mₑ": 2.2, "effective_density_of_valence_states_at_300_K_per_cm3": 8.4e+19, "valence_top_at": "zone-boundary point k = (0, 0.5, 0)", "distance_to_the_next_valence_band_eV": 0.0}, "structure": {"cell": {"a": 4.382, "b": 4.826, "c": 10.259, "beta": 90.15}, "sites": [["Ag", "2a", 0.137, 0, 0.4487], ["Ag", "2a", 0.1808, 0.7009, 0.866], ["Ag", "2a", 0.3426, 0.1972, 0.7121], ["S", "2a", 0.3484, 0.6981, 0.6371], ["Cl", "2a", 0.1992, 0.6959, 0.1092]], "relaxed_in": "r²SCAN", "starting_structure": "a calculated one from the Alexandria database"}, "ground_state": {"method": "r²SCAN", "program": "dft", "energy_above_hull_meV_per_atom": 15, "magnetic_order": "none"}, "notes_on_the_results": {"notes": ["Two bands meet at the valence top, to within 5 meV.", "The gap of these bands, 0.72 eV, is well under HSE06's with spin–orbit coupling, 1.34, so a light band's mass is probably too light."], "on_the_method": {"known_error": "These bands' gap is far from HSE06's, which our tests don't cover, and a light band's mass can then be off by a factor of two or more."}}, "run_times": {"this_property": ["r²SCAN single point with band energies, 5 runs (10 atoms, 120 k-points): from 9 s (bands at 76 k-points) to 41 s (bands at 293 k-points) on 16 vCPUs, summing to 2.0 min.", "r²SCAN single point with band energies (10 atoms, 120 k-points, bands at 35 k-points): 46 s on 4 vCPUs (Intel Xeon).", "BoltzTraP2, band interpolation and Boltzmann transport (10 atoms, 3 bands, 621 irreducible k-points): 21 s on 4 vCPUs (Intel Xeon).", "Together these used 37 vCPU-minutes."]}}